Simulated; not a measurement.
{"formula": "Ag2TeS", "space_group": "P2_1", "property": "effective masses", "method": {"name": "r²SCAN without spin–orbit coupling or phonons, as the bare bands' conductivity masses, averaged over each edge's carriers at 300 K", "program": "The DFT code and BoltzTraP2 26.3.1", "known_error": "In our tests against HSE06 with spin–orbit coupling, r²SCAN's mean masses were 8% off for the electrons of 12 semiconductors and 13% off for the holes of nine, which were mostly too light."}, "notes": ["A carrier's mass is the harmonic mean over directions.", "The distance to the next band is the least at one k-point, among the states within 0.1 eV of the edge.", "Spin–orbit coupling on its heavy atoms can change the masses markedly.", "Coordinates of k are in the reciprocal axes of the conventional cell.", "The remaining notes are on the crystal's structure and ground state.", "r²SCAN puts Cu's and Ag's filled d levels too high, so such a compound's gap is typically 0.6 to 1.1 eV too narrow, and can close."], "caution": "The crystal's structure or ground state is in some doubt; see the notes after the results.", "values": {"electron_mass_mₑ": 0.37, "electron_masses_by_direction_mₑ": {"along b": 0.28, "at 21° from [101]": 0.37, "at 19° from [10−1]": 0.59}, "electron_density_of_states_mass_mₑ": 0.7, "effective_density_of_conduction_states_at_300_K_per_cm3": 1.5e+19, "conduction_bottom_at": "zone-boundary point k = (0.5, 0.5, −0.5)", "distance_to_the_next_conduction_band_eV": 0.0, "hole_mass_mₑ": 0.68, "hole_masses_by_direction_mₑ": {"along c": 0.54, "along b": 0.72, "normal to the bc plane": 0.85}, "hole_density_of_states_mass_mₑ": 1.1, "effective_density_of_valence_states_at_300_K_per_cm3": 3e+19, "valence_top_at": "near k = (0.26, 0, −0.1)", "distance_to_the_next_valence_band_eV": 0.52}, "structure": {"cell": {"a": 4.499, "b": 9.388, "c": 4.676, "beta": 96.56}, "sites": [["Ag", "2a", 0.0813, 0, 0.0902], ["Ag", "2a", 0.1805, 0.7706, 0.6747], ["Te", "2a", 0.5065, 0.6591, 0.1364], ["S", "2a", 0.2479, 0.3706, 0.6246]], "relaxed_in": "r²SCAN", "starting_structure": "a calculated one from the Alexandria database"}, "ground_state": {"method": "r²SCAN", "program": "dft", "energy_above_hull_meV_per_atom": 69, "magnetic_order": "none"}, "notes_on_the_results": {"notes": ["The remaining notes are on the crystal's structure and ground state.", "Another structure of this formula, one from Alexandria in space group Cmc2_1, lies 10 meV per atom below the crystal."]}, "run_times": {"this_property": ["r²SCAN single point with band energies, 2 runs (8 atoms, 112 k-points): 12 s (bands at 2 k-points) and 33 s (bands at 92 k-points) on 4 vCPUs (Intel Xeon).", "r²SCAN single point with band energies, 4 runs (8 atoms, 112 k-points): from 17 s (bands at 320 k-points) to 36 s (bands at 249 k-points) on 16 vCPUs (Intel Xeon), summing to 1.8 min.", "BoltzTraP2, band interpolation and Boltzmann transport (8 atoms, 4 bands, 583 irreducible k-points): 6 s on 4 vCPUs (Intel Xeon).", "Together these used 33 vCPU-minutes."]}}